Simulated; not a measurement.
{"formula": "C24H12I4N2", "space_group": "P-1", "property": "Bader charges", "method": {"name": "r²SCAN+rVV10, with Bader's analysis of an all-electron density by linearised augmented plane waves (LAPW), on the structure that was relaxed by PAW", "program": "dft", "known_error": "We give no figure for the error by LAPW, which is used since the crystal has a C–C bond under 1.3 Å. How the electrons of a short C–C bond, triple or double, are divided between its two carbons is sensitive to the method and the basis, so those carbons' own charges are less sure than an element's mean."}, "notes": ["Sites are numbered by element in the order of the structure's list, and are given only where an element's atoms differ by 0.05 e or more.", "A Bader charge is not an oxidation state: in a salt it's usually smaller, and in an alloy it also counts how the atoms share the space.", "Our own script averages the atoms' charges, and gives any maximum of the density on a bond between two like atoms of a non-metal or metalloid to those atoms.", "The values leave out spin–orbit coupling."], "caution": "The crystal's structure or ground state is in some doubt; see the notes after the results.", "structure": {"cell": {"a": 4.135, "b": 7.189, "c": 18.991, "alpha": 96.06, "beta": 94.59, "gamma": 99.16}, "sites": [["C", "2i", 0.0059, 0.3015, 0.2878], ["C", "2i", 0.0137, 0.4429, 0.4704], ["C", "2i", 0.0429, 0.341, 0.4163], ["C", "2i", 0.0872, 0.2358, 0.3521], ["C", "2i", 0.1925, 0.063, 0.2215], ["C", "2i", 0.2226, 0.0643, 0.3502], ["C", "2i", 0.2778, 0.9775, 0.2824], ["C", "2i", 0.3019, 0.9786, 0.4111], ["C", "2i", 0.4132, 0.8086, 0.277], ["C", "2i", 0.418, 0.4616, 0.9688], ["C", "2i", 0.4333, 0.8143, 0.4045], ["C", "2i", 0.4899, 0.7291, 0.3374], ["H", "2i", 0.1008, 0.5703, 0.7129], ["H", "2i", 0.2384, 0.0002, 0.1695], ["H", "2i", 0.254, 0.0421, 0.4627], ["H", "2i", 0.4532, 0.744, 0.2248], ["H", "2i", 0.4065, 0.4003, 0.6657], ["H", "2i", 0.4924, 0.7471, 0.4512], ["N", "2i", 0.0563, 0.217, 0.2241], ["I", "2i", 0.2158, 0.6116, 0.8906], ["I", "2i", 0.3353, 0.1673, 0.9397]], "relaxed_in": "r²SCAN+rVV10", "starting_structure": "a measured one from the Crystallography Open Database"}, "values": {"mean_charges_e": {"C": 0.05, "H": 0.05, "N": -1.29, "I": 0.2}, "charges_of_unlike_sites_e": {"C1": 0.56, "C2": -0.09, "C3": -0.12, "C4": 0.08, "C5": 0.62, "C6": 0.01, "C7": -0.01, "C8": -0.01, "C9": -0.01, "C10": -0.41, "C11": -0.01, "C12": 0.0, "I1": 0.24, "I2": 0.16}, "mean_basin_volumes_Å3": {"C": 11.3, "H": 6.8, "N": 15.4, "I": 41.8}}, "ground_state": {"method": "r²SCAN+rVV10", "program": "dft", "energy_above_hull_meV_per_atom": 388, "magnetic_order": "none"}, "notes_on_the_results": {"notes": ["The remaining notes are on the crystal's structure and ground state.", "Its volume ends 6% smaller than in the measured structure from which it began. The calculation leaves out thermal and zero-point expansion.", "In our tests on crystals of molecules, so narrow a gap in r²SCAN+rVV10 was typically 25 to 40% narrower than HSE06's, which may itself be too narrow."]}, "run_times": {"this_property": ["r²SCAN+rVV10 all-electron LAPW single point with Bader charges (42 atoms, 80 k-points): 15 min on 16 vCPUs (Intel Xeon)."]}}